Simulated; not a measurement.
{"material": "C2/m TaTe₂(20-1) on Pnma TiB(101)", "family": "joints between two conductors", "design": {"substrate": "TiB", "film": "TaTe2", "fit": 1}, "method": "One abrupt interface between two stoichiometric slabs in vacuum, at 0 K, with the film strained to the substrate. Each crystal was relaxed beforehand in r²SCAN+rVV10 in VASP. The learned potential PET-MAD ranked its faces and endings, and with D3 chose the arrangement, and but for a ferromagnet set the film's thinning and inner displacements and each slab's far face, which DFT holds as they are. r²SCAN+rVV10 in our DFT code (PAW, 480 eV, dipole correction) relaxed up to 6 Å on each side of the interface, and the same atoms of each slab alone, for up to three pairs of endings. The values are those of the pair with the highest work of separation less what its two cuts cost in the potential.", "check_against_measurements": {"summary": "The works were compared with published values for 30 pairs. The 6 pairs of solid elements, whose values rest on estimated surface energies, were 0.27 J/m² off (root mean square), but the 24 of a metal on a carbide, nitride or boride, mostly measured as liquid drops and then raised by 28% (the median by which the solid metals' calculated surface energies exceed their liquids' measured surface tensions), were 1.3 J/m² too high on average, and their differences hardly beat predicting none (1.15 against 1.26 J/m²). The work functions of 41 faces, nearly all of elements, were 0.31 eV off, and 0.11 eV too low on average. Works between other compounds, and the distance, are unchecked. About a fifth of the library was added after this comparison: most of its magnets, ordered alloys and semimetals, every crystal of over 24 atoms, and those with Pr, Nd or a noble gas.", "properties": {"work of separation": {"bar": "missed, with an error in a change of 1.18 J/m², against a bar of 0.45 and 1.44 for predicting no change", "least_change_taken_as_resolved": "1.45 J/m²"}, "contact potential": {"bar": "missed, with an error in a change of 0.41 eV, against a bar of 0.30 and 0.82 for predicting no change", "least_change_taken_as_resolved": "0.45 eV"}}}, "known_limit": "Where a line on other endings gives only their values, their warnings weren't printed. Such an ending may have a field, charge in its bands, next to no gap or rearranged atoms, as about half of those in a test of junctions did.", "warnings": ["Nothing tests whether the two crystals would react, or whether this interface could be grown. Other faces, endings or oxygen contents can give very different values."], "substrate": {"formula": "TiB", "space_group": "Pnma", "lattice_lengths_A": [6.101, 3.047, 4.554], "face": "(101)", "cells_in_the_ending": 1, "outer_planes_before_relaxing": "Ti, Ti at 0.4 Å, TiB at 1.4 Å, B at 1.8 Å", "bare_work_function_eV": 3.9}, "film": {"formula": "TaTe2", "space_group": "C2/m", "lattice_lengths_A": [14.91, 3.671, 9.456], "face": "(20-1)", "cells_in_the_ending": 1, "outer_planes_before_relaxing": "Te₂, Te at 0.6 Å, Ta₃ at 2.0 Å", "bare_work_function_eV": 4.96}, "fit": "4 cells of TaTe₂(20-1) on 6 of TiB(101), with [1-12] along [1-2-1], in 139.2 Å² and 264 atoms; the film is strained by +2.6% and −4.5% in the plane and +1.5% along its normal", "values": {"work_of_separation_J_per_m2": 2.17, "shortest_distance_across_A": 2.67, "contact_potential_eV": 1.06}, "standard_errors": {}, "definitions": {"work_of_separation_J_per_m2": "The energy to part the interface into two relaxed slabs, with the film still strained.", "shortest_distance_across_A": "The shortest distance between an atom of the substrate and one of the film.", "contact_potential_eV": "The film's work function less the substrate's, on the bare faces that join."}, "search": ["the learned potential PET-MAD, with D3's dispersion, relaxed 48 placings of 3 pairs of endings, and has a work of separation of 2.67 J/m² for this one", "TiB ends, before relaxing and in one cell of its face, in Ti, Ti at 0.4 Å, TiB at 1.4 Å, B at 1.8 Å", "TaTe₂ ends, before relaxing and in one cell of its face, in Te₂, Te at 0.6 Å, Ta₃ at 2.0 Å"], "other_endings": ["in the same DFT with TiB ending in Ti, TiB at 1.0 Å, B at 1.4 Å, B₂ at 2.0 Å, which ranks 0.30 J/m² behind: contact potential +1.73 eV and work of separation 2.01 J/m²", "in the same DFT with TiB ending in TiB, B at 0.5 Å, B₂ at 1.1 Å, Ti at 1.5 Å, which ranks 0.96 J/m² behind: contact potential +0.89 eV and work of separation 1.19 J/m²"], "bonding": "shortest distance across 2.67 Å (Te–Ti, the film's atom first); contacts within 1.17 times their covalent radii and 0.7 Å of both atoms' shortest: Te–Ti 21.6 per nm² at 2.67–3.36 Å", "structure": {"cell_A": [[6.094, 7.613, 0.0], [-12.189, 7.613, 0.0], [0.0, 0.0, 40.32]], "symbols": "Ti B B B B Ti Ti Ti Ti B B B B Ti Ti Ti Ti B B B B Ti Ti Ti Ti B B B B Ti Ti Ti Ti B B B B Ti Ti Ti Ti B B B B Ti Ti Ti Ti B B B B Ti Ti Ti Ti B B B B Ti Ti Ti Ti B B B B Ti Ti Ti Ti B B B B Ti Ti Ti Ti B B B B Ti Ti Ti Ti B B B B Ti Ti Ti Ti B B B B Ti Ti Ti Ti B B B B Ti Ti Ti Ti B B B B Ti Ti Ti Ti B B B B Ti Ti Ti Ti B B B B Ti Ti Ti Ti B B B B Ti Ti Ti Ti B B B B Ti Ti Ti Ti B B B B Ti Ti Ti Ti B B B B Ti Ti Ti Ti B B B B Ti Ti Ti Ti B B B B Ti Ti Ti Ti B B B B Ti Ti Ti Te Te Te Ta Ta Ta Te Te Te Te Te Te Ta Ta Ta Te Te Te Te Te Te Ta Ta Ta Te Te Te Te Te Te Ta Ta Ta Te Te Te Te Te Te Ta Ta Ta Te Te Te Te Te Te Ta Ta Ta Te Te Te Te Te Te Ta Ta Ta Te Te Te Te Te Te Ta Ta Ta Te Te Te", "substrate_atoms": 192, "positions_from_the_learned_potential_A": [[-6.86, 11.45, 7.06], [-8.38, 9.86, 7.38], [-6.86, 13.74, 7.62], [3.81, 5.42, 7.83], [-6.86, 9.46, 8.09], [-8.38, 7.69, 8.28], [-8.38, 10.85, 9.39], [-6.86, 13.2, 9.76], [-6.86, 8.71, 10.58], [3.81, 6.95, 10.85], [-6.86, 11.02, 11.11], [-8.38, 10.18, 11.61], [5.33, 6.7, 11.8], [3.81, 4.91, 12.06], [-8.38, 8.05, 12.95], [-6.86, 10.45, 13.36], [-6.86, 13.6, 14.25], [-8.38, 11.82, 14.5], [-6.86, 8.31, 14.72], [3.81, 7.47, 15.22], [-6.86, 11.57, 15.45], [-8.38, 9.8, 15.69], [3.81, 5.32, 16.6], [-6.85, 7.7, 16.98], [-6.85, 10.87, 17.88], [-8.38, 9.08, 18.07], [-6.85, 13.19, 18.4], [-8.37, 12.34, 18.88], [-6.85, 8.85, 18.98], [3.82, 7.07, 19.31], [-8.38, 10.15, 20.09], [-6.88, 12.43, 20.64], [-3.81, 11.45, 7.06], [-5.34, 9.86, 7.38], [-3.81, 13.74, 7.62], [-5.33, 13.03, 7.83], [-3.81, 9.46, 8.09], [-5.33, 7.69, 8.28], [-5.34, 10.85, 9.39], [-3.81, 13.2, 9.76], [-3.81, 8.71, 10.58], [-5.33, 14.57, 10.85], [-3.81, 11.02, 11.11], [-5.33, 10.18, 11.61], [-9.91, 6.7, 11.8], [-5.33, 12.53, 12.06], [-5.33, 8.05, 12.95], [-3.81, 10.45, 13.36], [-3.81, 13.6, 14.25], [-5.33, 11.82, 14.5], [-3.81, 8.31, 14.72], [-11.43, 7.47, 15.22], [-3.81, 11.57, 15.45], [-5.33, 9.8, 15.69], [-5.33, 12.93, 16.6], [-3.81, 7.7, 16.98], [-3.82, 10.87, 17.88], [-5.33, 9.08, 18.1], [-3.81, 13.2, 18.37], [-5.34, 12.36, 18.9], [-3.8, 8.85, 18.98], [-5.33, 14.72, 19.41], [-5.31, 10.11, 20.18], [-3.8, 12.52, 20.55], [-0.77, 11.45, 7.06], [-2.29, 9.86, 7.38], [-6.86, 6.13, 7.62], [-8.38, 5.42, 7.83], [-0.76, 9.46, 8.09], [-2.29, 7.69, 8.28], [-2.29, 10.85, 9.39], [-6.86, 5.58, 9.76], [-0.76, 8.71, 10.58], [-8.38, 6.95, 10.85], [-0.76, 11.02, 11.11], [-2.29, 10.18, 11.61], [-6.86, 6.7, 11.8], [-2.29, 12.53, 12.06], [-2.29, 8.05, 12.95], [-0.76, 10.45, 13.36], [-6.86, 5.98, 14.25], [-2.29, 11.82, 14.5], [-0.76, 8.31, 14.72], [-8.38, 7.47, 15.22], [-0.76, 11.57, 15.45], [-2.28, 9.8, 15.69], [-8.38, 5.32, 16.6], [-0.75, 7.7, 16.98], [-0.75, 10.87, 17.88], [-2.28, 9.08, 18.07], [-6.85, 5.58, 18.4], [-2.28, 12.34, 18.88], [-0.76, 8.85, 18.98], [-8.37, 7.07, 19.32], [-2.29, 10.16, 20.08], [-6.88, 4.82, 20.64], [2.28, 3.84, 7.06], [0.76, 2.25, 7.38], [2.28, 6.13, 7.62], [0.76, 5.42, 7.83], [-9.91, 9.46, 8.09], [-11.43, 7.69, 8.28], [0.76, 3.24, 9.39], [2.28, 5.58, 9.76], [-9.9, 8.71, 10.58], [0.76, 6.95, 10.85], [2.28, 3.41, 11.11], [0.76, 2.57, 11.61], [2.28, 6.7, 11.8], [0.76, 4.91, 12.06], [-11.43, 8.05, 12.95], [-9.9, 10.45, 13.36], [2.29, 5.98, 14.25], [0.76, 4.21, 14.5], [-9.9, 8.31, 14.72], [0.76, 7.47, 15.22], [2.28, 3.96, 15.45], [0.76, 2.19, 15.69], [0.76, 5.31, 16.6], [-9.91, 7.7, 16.98], [2.28, 3.26, 17.88], [0.77, 1.47, 18.1], [2.28, 5.59, 18.38], [0.76, 4.75, 18.91], [-9.9, 8.85, 18.98], [0.76, 7.11, 19.41], [0.78, 2.5, 20.18], [2.29, 4.91, 20.56], [-3.81, 3.84, 7.06], [0.76, 9.86, 7.38], [-3.81, 6.13, 7.62], [-5.33, 5.42, 7.83], [2.28, 9.46, 8.09], [0.76, 7.69, 8.28], [0.76, 10.85, 9.39], [-3.81, 5.58, 9.76], [2.28, 8.71, 10.58], [-5.33, 6.95, 10.85], [-3.81, 3.41, 11.11], [0.76, 10.18, 11.61], [-3.81, 6.7, 11.8], [-5.33, 4.91, 12.06], [0.76, 8.05, 12.95], [-3.81, 2.84, 13.36], [-3.81, 5.98, 14.25], [-5.33, 4.21, 14.5], [2.29, 8.31, 14.72], [-5.33, 7.47, 15.22], [-3.81, 3.96, 15.45], [0.76, 9.8, 15.69], [-5.33, 5.31, 16.6], [2.28, 7.7, 16.98], [-3.82, 3.26, 17.88], [0.77, 9.08, 18.1], [-3.81, 5.59, 18.37], [-5.34, 4.75, 18.9], [2.29, 8.85, 18.98], [-5.33, 7.11, 19.41], [0.78, 10.11, 20.18], [-3.8, 4.91, 20.55], [-0.77, 3.84, 7.06], [-2.29, 2.25, 7.38], [-0.76, 6.13, 7.62], [-2.29, 5.42, 7.83], [-0.76, 1.85, 8.09], [3.81, 7.69, 8.28], [-2.29, 3.24, 9.39], [-0.76, 5.58, 9.76], [-0.76, 1.1, 10.58], [-2.29, 6.95, 10.85], [-0.76, 3.41, 11.11], [-2.29, 2.57, 11.61], [-0.76, 6.7, 11.8], [-2.29, 4.91, 12.06], [3.81, 8.05, 12.95], [-0.76, 2.84, 13.36], [-0.76, 5.98, 14.25], [-2.29, 4.21, 14.5], [-0.76, 0.7, 14.72], [-2.29, 7.47, 15.22], [-0.76, 3.96, 15.45], [-2.28, 2.19, 15.69], [-2.28, 5.32, 16.6], [5.34, 7.7, 16.98], [-0.75, 3.26, 17.88], [-2.28, 1.47, 18.07], [-0.76, 5.58, 18.4], [-2.28, 4.72, 18.88], [-0.76, 1.24, 18.98], [-2.28, 7.07, 19.31], [-2.29, 2.54, 20.09], [-0.78, 4.82, 20.64], [-0.39, 10.31, 33.26], [-0.3, 6.61, 33.22], [-3.38, 4.61, 32.75], [1.48, 9.97, 31.32], [-1.31, 8.43, 31.27], [-1.05, 5.0, 31.22], [-2.29, 2.75, 29.81], [0.72, 8.33, 29.34], [-2.22, 6.57, 29.28], [-3.33, 4.53, 25.91], [-0.3, 10.43, 25.86], [-0.06, 6.58, 26.16], [-1.32, 5.2, 24.22], [4.85, 8.19, 24.29], [-1.25, 8.19, 24.27], [-2.21, 6.77, 22.06], [-2.09, 2.87, 22.74], [0.78, 8.27, 22.28], [-3.44, 12.22, 33.26], [-3.35, 8.52, 33.22], [-6.43, 6.51, 32.75], [-1.56, 11.87, 31.32], [-4.36, 10.33, 31.27], [-4.1, 6.91, 31.22], [-5.33, 4.65, 29.81], [-2.33, 10.24, 29.34], [-5.27, 8.47, 29.28], [-6.17, 6.56, 26.21], [-3.33, 12.14, 25.9], [-3.16, 8.36, 26.29], [-4.07, 6.77, 24.24], [1.85, 9.78, 24.32], [-4.25, 9.78, 24.3], [-5.33, 8.26, 22.28], [-5.15, 4.46, 22.84], [-2.08, 10.49, 22.73], [-6.48, 14.12, 33.26], [-6.39, 10.42, 33.22], [-9.48, 8.42, 32.75], [-4.61, 13.77, 31.32], [-7.41, 12.23, 31.27], [-7.15, 8.81, 31.22], [-8.38, 6.56, 29.81], [-5.37, 12.14, 29.34], [-8.32, 10.37, 29.28], [-9.26, 8.34, 26.36], [-6.17, 14.2, 26.22], [-6.39, 10.42, 25.85], [-7.35, 8.18, 24.29], [-7.4, 5.21, 24.23], [-7.38, 12.83, 24.23], [-8.19, 10.49, 22.75], [-8.31, 6.77, 22.07], [-5.14, 12.08, 22.83], [2.66, 8.41, 33.26], [2.75, 4.71, 33.22], [-0.33, 2.71, 32.75], [4.53, 8.06, 31.32], [1.74, 6.52, 31.27], [1.99, 3.1, 31.22], [-11.43, 8.46, 29.81], [3.77, 6.43, 29.34], [0.83, 4.66, 29.28], [-0.31, 2.82, 25.88], [2.94, 8.38, 26.34], [2.78, 4.54, 25.88], [-10.34, 9.78, 24.34], [-10.16, 6.78, 24.26], [2.04, 6.79, 24.25], [0.95, 4.46, 22.84], [-11.4, 8.28, 22.3], [3.9, 6.77, 22.07]], "relaxed_positions_A": [[-6.86, 11.45, 7.06], [-8.38, 9.86, 7.38], [-6.86, 13.74, 7.62], [3.81, 5.42, 7.83], [-6.86, 9.46, 8.09], [-8.38, 7.69, 8.28], [-8.38, 10.85, 9.39], [-6.86, 13.2, 9.76], [-6.86, 8.71, 10.58], [3.81, 6.95, 10.85], [-6.86, 11.02, 11.11], [-8.38, 10.18, 11.61], [5.33, 6.7, 11.8], [3.81, 4.91, 12.06], [-8.38, 8.05, 12.95], [-6.86, 10.45, 13.36], [-6.86, 13.6, 14.25], [-8.38, 11.82, 14.5], [-6.86, 8.31, 14.72], [3.81, 7.47, 15.23], [-6.86, 11.58, 15.45], [-8.38, 9.8, 15.7], [3.81, 5.32, 16.61], [-6.85, 7.7, 16.99], [-6.85, 10.88, 17.89], [-8.38, 9.09, 18.09], [-6.85, 13.19, 18.42], [-8.37, 12.36, 18.9], [-6.86, 8.87, 19.01], [3.81, 7.1, 19.34], [-8.38, 10.11, 20.15], [-6.86, 12.43, 20.65], [-3.81, 11.45, 7.06], [-5.34, 9.86, 7.38], [-3.81, 13.74, 7.62], [-5.33, 13.03, 7.83], [-3.81, 9.46, 8.09], [-5.33, 7.69, 8.28], [-5.34, 10.85, 9.39], [-3.81, 13.2, 9.76], [-3.81, 8.71, 10.58], [-5.33, 14.57, 10.85], [-3.81, 11.02, 11.11], [-5.33, 10.18, 11.61], [-9.91, 6.7, 11.8], [-5.33, 12.53, 12.06], [-5.33, 8.05, 12.95], [-3.81, 10.45, 13.36], [-3.81, 13.6, 14.25], [-5.33, 11.82, 14.5], [-3.81, 8.31, 14.72], [-11.43, 7.47, 15.23], [-3.81, 11.58, 15.45], [-5.33, 9.8, 15.71], [-5.33, 12.93, 16.61], [-3.81, 7.7, 16.99], [-3.81, 10.88, 17.89], [-5.33, 9.1, 18.12], [-3.81, 13.19, 18.41], [-5.33, 12.38, 18.92], [-3.81, 8.86, 19.0], [-5.34, 14.74, 19.4], [-5.31, 10.11, 20.21], [-3.8, 12.5, 20.61], [-0.77, 11.45, 7.06], [-2.29, 9.86, 7.38], [-6.86, 6.13, 7.62], [-8.38, 5.42, 7.83], [-0.76, 9.46, 8.09], [-2.29, 7.69, 8.28], [-2.29, 10.85, 9.39], [-6.86, 5.58, 9.76], [-0.76, 8.71, 10.58], [-8.38, 6.95, 10.85], [-0.76, 11.02, 11.11], [-2.29, 10.18, 11.61], [-6.86, 6.7, 11.8], [-2.29, 12.53, 12.06], [-2.29, 8.05, 12.95], [-0.76, 10.45, 13.36], [-6.86, 5.98, 14.25], [-2.29, 11.82, 14.5], [-0.76, 8.31, 14.72], [-8.38, 7.47, 15.23], [-0.76, 11.58, 15.45], [-2.28, 9.8, 15.7], [-8.38, 5.32, 16.61], [-0.75, 7.7, 16.99], [-0.75, 10.88, 17.89], [-2.28, 9.09, 18.09], [-6.85, 5.58, 18.42], [-2.28, 12.36, 18.9], [-0.76, 8.87, 19.01], [-8.38, 7.1, 19.34], [-2.29, 10.12, 20.14], [-6.86, 4.82, 20.66], [2.28, 3.84, 7.06], [0.76, 2.25, 7.38], [2.28, 6.13, 7.62], [0.76, 5.42, 7.83], [-9.91, 9.46, 8.09], [-11.43, 7.69, 8.28], [0.76, 3.24, 9.39], [2.28, 5.58, 9.76], [-9.9, 8.71, 10.58], [0.76, 6.95, 10.85], [2.28, 3.41, 11.11], [0.76, 2.57, 11.61], [2.28, 6.7, 11.8], [0.76, 4.91, 12.06], [-11.43, 8.05, 12.95], [-9.9, 10.45, 13.36], [2.29, 5.98, 14.25], [0.76, 4.21, 14.5], [-9.9, 8.31, 14.72], [0.76, 7.47, 15.23], [2.29, 3.96, 15.45], [0.76, 2.19, 15.71], [0.76, 5.32, 16.61], [-9.91, 7.7, 16.99], [2.28, 3.27, 17.89], [0.76, 1.49, 18.12], [2.28, 5.58, 18.41], [0.76, 4.76, 18.92], [-9.9, 8.86, 19.01], [0.75, 7.12, 19.4], [0.78, 2.5, 20.21], [2.29, 4.89, 20.61], [-3.81, 3.84, 7.06], [0.76, 9.86, 7.38], [-3.81, 6.13, 7.62], [-5.33, 5.42, 7.83], [2.28, 9.46, 8.09], [0.76, 7.69, 8.28], [0.76, 10.85, 9.39], [-3.81, 5.58, 9.76], [2.28, 8.71, 10.58], [-5.33, 6.95, 10.85], [-3.81, 3.41, 11.11], [0.76, 10.18, 11.61], [-3.81, 6.7, 11.8], [-5.33, 4.91, 12.06], [0.76, 8.05, 12.95], [-3.81, 2.84, 13.36], [-3.81, 5.98, 14.25], [-5.33, 4.21, 14.5], [2.29, 8.31, 14.72], [-5.33, 7.47, 15.23], [-3.81, 3.96, 15.45], [0.76, 9.8, 15.71], [-5.33, 5.32, 16.61], [2.28, 7.7, 16.99], [-3.81, 3.27, 17.89], [0.76, 9.1, 18.12], [-3.81, 5.58, 18.41], [-5.33, 4.76, 18.92], [2.29, 8.86, 19.01], [-5.35, 7.12, 19.4], [0.78, 10.11, 20.21], [-3.8, 4.89, 20.61], [-0.77, 3.84, 7.06], [-2.29, 2.25, 7.38], [-0.76, 6.13, 7.62], [-2.29, 5.42, 7.83], [-0.76, 1.85, 8.09], [3.81, 7.69, 8.28], [-2.29, 3.24, 9.39], [-0.76, 5.58, 9.76], [-0.76, 1.1, 10.58], [-2.29, 6.95, 10.85], [-0.76, 3.41, 11.11], [-2.29, 2.57, 11.61], [-0.76, 6.7, 11.8], [-2.29, 4.91, 12.06], [3.81, 8.05, 12.95], [-0.76, 2.84, 13.36], [-0.76, 5.98, 14.25], [-2.29, 4.21, 14.5], [-0.76, 0.7, 14.72], [-2.29, 7.47, 15.23], [-0.76, 3.96, 15.45], [-2.28, 2.19, 15.7], [-2.28, 5.32, 16.61], [5.34, 7.7, 16.99], [-0.75, 3.26, 17.89], [-2.28, 1.48, 18.09], [-0.76, 5.57, 18.42], [-2.28, 4.74, 18.9], [-0.76, 1.25, 19.01], [-2.28, 7.1, 19.34], [-2.29, 2.5, 20.15], [-0.76, 4.82, 20.66], [-0.35, 10.38, 33.36], [-0.25, 6.68, 33.32], [-3.34, 4.68, 32.85], [1.53, 10.04, 31.42], [-1.27, 8.5, 31.37], [-1.01, 5.08, 31.32], [-2.24, 2.82, 29.91], [0.77, 8.41, 29.44], [-2.18, 6.64, 29.38], [-3.34, 4.53, 25.97], [-0.32, 10.42, 25.92], [-0.1, 6.56, 26.26], [-1.36, 5.24, 24.28], [4.89, 8.16, 24.34], [-1.21, 8.16, 24.31], [-2.2, 6.79, 22.09], [-2.12, 2.88, 22.79], [0.78, 8.26, 22.32], [-3.39, 12.29, 33.36], [-3.3, 8.59, 33.32], [-6.38, 6.59, 32.85], [-1.52, 11.94, 31.42], [-4.32, 10.4, 31.37], [-4.06, 6.98, 31.32], [-5.29, 4.72, 29.91], [-2.28, 10.31, 29.44], [-5.22, 8.54, 29.38], [-6.21, 6.53, 26.31], [-3.34, 12.13, 25.94], [-3.17, 8.38, 26.36], [-4.15, 6.81, 24.33], [1.81, 9.75, 24.4], [-4.3, 9.75, 24.38], [-5.33, 8.26, 22.32], [-5.18, 4.46, 22.91], [-2.12, 10.51, 22.78], [-6.44, 14.19, 33.36], [-6.35, 10.49, 33.32], [-9.43, 8.49, 32.85], [-4.57, 13.84, 31.42], [-7.36, 12.31, 31.37], [-7.1, 8.88, 31.32], [-8.34, 6.63, 29.91], [-5.33, 12.21, 29.44], [-8.27, 10.44, 29.38], [-9.26, 8.34, 26.44], [-6.19, 14.18, 26.31], [-6.41, 10.42, 25.91], [-7.31, 8.15, 24.34], [-7.43, 5.25, 24.28], [-7.42, 12.87, 24.3], [-8.22, 10.5, 22.8], [-8.3, 6.79, 22.1], [-5.17, 12.09, 22.91], [2.7, 8.48, 33.36], [2.79, 4.78, 33.32], [-0.29, 2.78, 32.85], [4.58, 8.13, 31.42], [1.78, 6.6, 31.37], [2.04, 3.17, 31.32], [-11.38, 8.53, 29.91], [3.81, 6.5, 29.44], [0.87, 4.74, 29.38], [-0.32, 2.81, 25.94], [2.94, 8.4, 26.41], [2.76, 4.53, 25.95], [-10.37, 9.75, 24.43], [-10.2, 6.82, 24.34], [2.0, 6.83, 24.33], [0.92, 4.47, 22.93], [-11.4, 8.28, 22.34], [3.91, 6.79, 22.1]], "largest_force_eV_per_A": 0.023}, "run_times": ["structure search with the learned potential PET-MAD and D3 (264 atoms): 607 s on 16 vCPUs (Intel Xeon).", "r²SCAN+rVV10 relaxation of a slab in our DFT code, 6 runs (72 to 264 atoms): 98 to 2,815 s each on 16 vCPUs (AMD EPYC, Intel Xeon).", "r²SCAN+rVV10 single point of a slab in our DFT code, 3 runs (264 atoms): 342 to 494 s each on 60 vCPUs (AMD EPYC, Intel Xeon).", "r²SCAN+rVV10 single point of a slab in our DFT code, 3 runs (72 to 192 atoms): 93 to 163 s each on 16 vCPUs (AMD EPYC, Intel Xeon).", "r²SCAN+rVV10 relaxation of a slab in our DFT code (192 atoms): 1,057 s on 16 vCPUs (AMD EPYC).", "r²SCAN+rVV10 single point of a slab in our DFT code (192 atoms): 651 s on 16 vCPUs (AMD EPYC)."]}